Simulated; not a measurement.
{"formula": "Fe3Si", "space_group": "Fm-3m", "property": "the elastic constants, and the bulk, shear and Young's moduli", "method": {"name": "small strains, starting from the crystal as relaxed in LDA", "program": "our DFT code", "run_in": "LDA", "as_run": ["Our DFT code strained the relaxed crystal, in LDA."], "in_general": "The cell is strained slightly along each independent direction, its atoms are relaxed, and the elastic constants are read from the stresses, in the ground state's own method and magnetic order. The moduli are Hill's means for a dense polycrystal at 0 K. They say how a perfect crystal gives at first, and nothing of when it yields or breaks. Our DFT code, VASP or ABINIT gives the forces and stresses, and our own scripts fit the constants to them. Outside our DFT code they also relax the atoms, and they correct VASP's stress for its cutoff."}, "notes": ["Our DFT code strained the relaxed crystal, in LDA."], "structure": {"cell": {"a": 5.461}, "sites": [["Fe", "4a", 0, 0, 0], ["Fe", "8c", 0.25, 0.25, 0.25], ["Si", "4b", 0.5, 0.5, 0.5]], "relaxed_in": "LDA", "starting_structure": "a measured one from the Crystallography Open Database"}, "values": {"bulk_modulus_in_GPa": 270, "shear_modulus_in_GPa": 117, "Young's_modulus_in_GPa": 307}, "notes_on_the_results": {"notes": ["Elastic constants in GPa (atoms relaxed under strains of about 2%): C₁₁ = 356, C₁₂ = 228, C₄₄ = 175.", "A polycrystal, by Hill's mean: bulk modulus 270 GPa, shear modulus 117 GPa, Young's modulus 307 GPa, Poisson's ratio 0.31."]}, "run_times": {"this_calculation": ["Our DFT code, LDA relaxation in a fixed cell for the elastic constants, 3 runs (4 atoms, 19×19×19 k-mesh, spin-polarised): from 7 s (1 step) to 48 s (3 steps) on 16 vCPUs, summing to 95 s."]}}